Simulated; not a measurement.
{"formula": "Cs4LaAc3Te8", "space_group": "R-3m", "property": "Bader charges", "method": {"name": "r²SCAN+rVV10, with Bader's analysis of the density", "program": "our DFT code", "known_error": "In our tests on over 100 crystals, our DFT code's and VASP's mean charges of an element differed by 0.01 e in the median, and by about 0.3 e at most, in perchlorates, where our DFT code's match a calculation with all the electrons."}, "notes": ["A Bader charge is not an oxidation state: in a salt it's usually smaller, and in an alloy it also counts how the atoms share the space.", "Our own script averages the atoms' charges, and gives any maximum of the density on a bond between two like atoms of a non-metal or metalloid to those atoms.", "The values leave out spin–orbit coupling.", "The remaining notes are on the crystal's structure and ground state.", "The gap in r²SCAN+rVV10 is typically 20 to 30% too narrow, by our tests.", "With spin–orbit coupling a gap in r²SCAN+rVV10 is usually too narrow, so it needn't be nearer the real one than the gap without."], "structure": {"cell": {"a": 9.668, "c": 26.632}, "sites": [["Cs", "3a", 0, 0, 0], ["Cs", "9e", 0.5, 0, 0], ["La", "3b", 0, 0, 0.5], ["Ac", "9d", 0.5, 0, 0.5], ["Te", "6c", 0, 0, 0.2354], ["Te", "18h", 0.1634, 0.8366, 0.5674]], "relaxed_in": "r²SCAN+rVV10", "starting_structure": "a calculated one from the Alexandria database"}, "values": {"mean_charges_e": {"Cs": 0.76, "La": 1.78, "Ac": 1.92, "Te": -1.33}, "mean_basin_volumes_Å3": {"Cs": 41.7, "La": 24.4, "Ac": 27.9, "Te": 55.0}}, "ground_state": {"method": "r²SCAN+rVV10", "program": "our DFT code", "energy_above_hull_meV_per_atom": 2, "magnetic_order": "none"}, "run_times": {"this_property": ["Our DFT code, r²SCAN+rVV10 single point with Bader charges (16 atoms, 4×4×4 k-mesh): 67 s on 4 vCPUs (Intel Xeon)."]}}